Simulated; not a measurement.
{"formula": "Na3Li(NO3)4", "space_group": "R32", "property": "effective masses", "method": {"name": "r²SCAN without spin–orbit coupling or phonons, as the bare bands' conductivity masses, averaged over each edge's carriers at 300 K", "program": "The DFT code and BoltzTraP2 26.3.1", "known_error": "We have no test on bands as narrow as its holes', whose masses depend strongly on the functional, and whose real carriers often hop as small polarons, while in our tests the electrons' masses of 12 semiconductors were 8% off HSE06's."}, "notes": ["A carrier's mass is the harmonic mean over directions.", "The distance to the next band is the least at one k-point, among the states within 0.1 eV of the edge.", "Values are capped at 50 mₑ. A heavier mass is only rough, and the interpolation's noise can make it far too light.", "Coordinates of k are in the reciprocal axes of the conventional cell.", "The remaining notes are on the crystal's structure and ground state.", "The gap in r²SCAN is typically 20 to 30% too narrow, by our tests."], "values": {"electron_mass_mₑ": 2.0, "electron_masses_by_direction_mₑ": {"in the ab plane": 1.5, "along c": 4.7}, "electron_density_of_states_mass_mₑ": 2.2, "effective_density_of_conduction_states_at_300_K_per_cm3": 8.1e+19, "conduction_bottom_at": "zone-boundary point k = (0, 1, 0.5)", "distance_to_the_next_conduction_band_eV": 0.63, "hole_mass_mₑ": 13, "hole_masses_by_direction_mₑ": {"in the ab plane": 8.5, "along c": "over 50"}, "hole_density_of_states_mass_mₑ": 30, "effective_density_of_valence_states_at_300_K_per_cm3": 4.1e+21, "valence_top_at": "near k = (0.4, 0.36, 0.03)", "distance_to_the_next_valence_band_eV": 0.0}, "structure": {"cell": {"a": 10.077, "c": 8.317}, "sites": [["Na", "9d", 0.5102, 0, 0], ["Li", "3a", 0, 0, 0], ["N", "3b", 0, 0, 0.5], ["N", "9e", 0.4879, 0, 0.5], ["O", "9e", 0.6112, 0, 0.5], ["O", "9e", 0.8761, 0, 0.5], ["O", "18f", 0.0301, 0.2085, 0.836]], "relaxed_in": "r²SCAN", "starting_structure": "a calculated one from the Alexandria database"}, "ground_state": {"method": "r²SCAN", "program": "dft", "energy_above_hull_meV_per_atom": 36, "magnetic_order": "none"}, "notes_on_the_results": {"notes": ["Holes, whose edge lies at a point near k = (0.4, 0.36, 0.03): 8.48 mₑ in the ab plane and 320 along c, with a harmonic mean of 12.6. Their density-of-states mass, with all bands and valleys, is 29.7 mₑ. At the edge's own wavevector, the next band lies 0.12 eV lower. Among the states within 0.1 eV of the edge, that vertical distance falls to zero."]}, "run_times": {"this_property": ["r²SCAN single point with band energies, 2 runs (20 atoms, 54 k-points): 13 s (bands at 1 k-point) and 19 s (bands at 34 k-points) on 4 vCPUs (Intel Xeon).", "r²SCAN single point with band energies, 4 runs (20 atoms, 54 k-points): from 25 s (bands at 266 k-points) to 31 s (bands at 320 k-points) on 16 vCPUs (Intel Xeon), summing to 1.8 min.", "BoltzTraP2, band interpolation and Boltzmann transport (20 atoms, 6 bands, 466 irreducible k-points): 7 s on 4 vCPUs (AMD EPYC).", "Together these used 32 vCPU-minutes."]}}